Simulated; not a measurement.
{"formula": "Li2HgSI2", "space_group": "Cmc2_1", "property": "band gap", "method": {"name": "HSE06, without phonons or spin–orbit coupling, but for the values that name the coupling", "program": "dft", "known_error": "In our tests on crystals other than halides to which it gave 4 to 6 eV, HSE06 missed 14 measured band gaps by 0.4 eV on average, nearly always too narrow, and 28 edges of absorption by as much, either way."}, "notes": ["The change that spin–orbit coupling makes to the gap is from HSE06 made self-consistent with it."], "structure": {"cell": {"a": 13.438, "b": 7.392, "c": 7.085}, "sites": [["Li", "8b", 0.1616, 0.1564, 0], ["Hg", "4a", 0, 0.4759, 0.3608], ["S", "4a", 0, 0.2898, 0.0895], ["I", "8b", 0.1599, 0.1993, 0.6078]], "relaxed_in": "r²SCAN+rVV10", "starting_structure": "a calculated one, made by putting other elements into a structure from the Materials Project or the Crystallography Open Database and relaxing it with the learned potential PET-OMat"}, "values": {"band_gap_eV": 4.03, "gap_type": "direct", "valence_top_at": "Γ", "conduction_bottom_at": "Γ", "least_direct_gap_eV": 4.03, "band_gap_with_spin_orbit_eV": 3.78, "least_direct_gap_with_spin_orbit_eV": 3.78}, "ground_state": {"method": "r²SCAN+rVV10", "program": "dft", "energy_above_hull_meV_per_atom": 0, "band_gap_eV": 3.39, "band_gap_with_spin_orbit_eV": 3.17, "magnetic_order": "none"}, "run_times": {"this_property": ["HSE06 single point with band energies, 2 runs (12 atoms, 3×3×3 k-mesh): 30 s (bands at 1 k-point) and 37 s (bands at 8 k-points) on 16 vCPUs (Intel Xeon).", "HSE06+SOC single point with band energies (12 atoms, 3×3×3 k-mesh, bands at 1 k-point): 2.3 min on 32 vCPUs (Intel Xeon).", "Together these used 91 vCPU-minutes."]}}